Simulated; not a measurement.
{"formula": "CoPt6Cu", "space_group": "Fm-3m", "property": "relaxed structure and formation energy", "method": {"name": "r²SCAN", "program": "our DFT code", "known_error": "On magnetic metals in our tests, it missed measured formation enthalpies by 0.08 eV per atom and volumes by 2% on average. Its competing phases and elements may have used one too. Put on one zero, their energies agreed within 0.13 meV per atom in nine of ten, but about one magnetic run in fifty ended in another state."}, "notes": ["A learned potential took the relaxation's first steps, and DFT finished it. No distortion of lower symmetry was looked for, except any that an order of spins or orbitals brings, so the crystal may be unstable against one.", "The values with spin–orbit coupling rest on a further run, with no atom moved and the spins started along c. All the others leave it out. In our tests on six compounds, our DFT code and VASP differed by 0.01 eV per atom on average in the coupling's effect on the formation energy.", "The hull is built from a list of measured and predicted phases of these elements, in the same method. Most of those were relaxed by a learned potential and then loosely by DFT, which in a few left the potential's cell as it was.", "In our tests the cohesive energies of 22 transition metals missed by 0.4 eV per atom on average, and a compound carries its elements' errors in proportion.", "The states at the Fermi level are averaged over about 0.1 eV.", "The formation energy is relative to ferromagnetic fcc Co (lower in r²SCAN than its usual form), fcc Pt and fcc Cu.", "r²SCAN puts the magnetic metals Cr, Fe and Co too low in energy beside many of their compounds, so one that has been made can seem unstable, most of all where that element is among its competing phases. In our tests, the formation energies of CoSb, Co₂P, Zr₂Co, HfCo₂, FeGe, FeSi and Cr₃Si lay about 0.1 to 0.2 eV per atom above measured ones, but those of Pt's alloys with Cr or Fe (CrPt₃, FePt, FePt₃ and Fe₃Pt) lay about as far below.", "r²SCAN can give a metal moments that are too large, or that the real one lacks, and can choose the wrong order."], "caution": "Some of these results are doubtful; see the notes after them.", "structure": {"cell": {"a": 7.733}, "sites": [["Co", "4a", 0, 0, 0], ["Pt", "24d", 0, 0.25, 0.25], ["Cu", "4b", 0.5, 0.5, 0.5]], "relaxed_in": "r²SCAN", "before_relaxation": {"source": "a calculated one, made by putting other elements into a structure from the Materials Project or the Crystallography Open Database and relaxing it with the learned potential PET-OMat", "space_group": "Fm-3m", "cell": {"a": 7.769}, "sites": [["Co", "4a", 0, 0, 0], ["Pt", "24d", 0, 0.25, 0.25], ["Cu", "4b", 0.5, 0.5, 0.5]]}}, "values": {"formation_energy_eV_per_atom": -0.129, "energy_above_hull_meV_per_atom": 9, "cohesive_energy_eV_per_atom": 5.47, "band_gap_eV": 0.0, "states_at_fermi_level_per_eV_per_atom": 0.84, "unenhanced_sommerfeld_coefficient_mJ_per_K2_per_mol_of_atoms": 1.97, "density_g_per_cm3": 18.57, "volume_Å3_per_atom": 14.45, "magnetic_order": "ferromagnetic", "kind_of_order_is_decided_in_this_method": true, "net_moment_μB_per_formula_unit": 2.95, "formation_energy_with_spin_orbit_eV_per_atom": -0.094, "band_gap_with_spin_orbit_eV": 0.0, "states_at_fermi_level_with_spin_orbit_per_eV_per_atom": 1.1, "dimensions_of_bonding": 3, "is_polar": false, "nearest_neighbours_Å": {"Co–Pt": 2.73, "Pt–Cu": 2.73}, "neighbours": {"Co": "12 Pt at 2.73 Å [cuboctahedron]", "Pt": "2 Co at 2.73 Å, 8 Pt at 2.73 Å and 2 Cu at 2.73 Å [cuboctahedron]", "Cu": "12 Pt at 2.73 Å [cuboctahedron]"}, "shortest_distances_of_other_pairs_Å": {"Co–Cu": 3.87}, "lowest_mixture_of_other_formulas": [{"formula": "Co2Pt9Cu", "space_group": "P4/mmm", "share_of_atoms": 0.75, "formation_energy_eV_per_atom": -0.136, "structure_is_from": "Alexandria"}, {"formula": "Pt3Cu", "space_group": "Cmmm", "share_of_atoms": 0.25, "formation_energy_eV_per_atom": -0.141, "structure_is_from": "Alexandria"}], "energy_above_that_mixture_meV_per_atom": 8}, "measured": ["Measured on CuCoPt6 (alloy, Pm-3m): saturation moment per atom 0.35 μB (5 K, SQUID magnetization at 5 T)."], "notes_on_the_results": {"notes": ["The crystal lies 9 meV per atom above another structure of this formula, one from Alexandria in space group P4/mmm. That structure has a formation energy of −0.139 eV per atom and 14.4 Å³ per atom, and is listed with 8 atoms in its primitive cell. On its own mesh of k-points, that structure's gap is zero in r²SCAN.", "Spin–orbit coupling's change in the states at the Fermi level is so large that it may come from a sharp peak in the density of states, and is then unreliable."]}, "run_times": {"relaxation_and_ground_state": ["The learned potential PET-OMat, first guess at the structure, which DFT may not use (8 atoms): 9 s on 4 vCPUs (AMD EPYC).", "Our DFT code, r²SCAN single point, 7 runs (8 atoms): from 6 s (7×7×7 k-mesh, light settings) to 20 s (1,024 k-points, spin-polarised) on 4 vCPUs (AMD EPYC), summing to 88 s.", "Our DFT code, r²SCAN single point, 4 runs (spin-polarised): from 13 s (16 atoms, 216 k-points, light settings) to 80 s (32 atoms, 128 k-points, light settings) on 16 vCPUs (AMD EPYC), summing to 2.3 min.", "Our DFT code, r²SCAN relaxation (8 atoms, 7×7×7 k-mesh, spin-polarised, 4 steps): 17 s on 4 vCPUs (AMD EPYC).", "Our DFT code, r²SCAN relaxation, 2 runs (16 atoms, spin-polarised, 4 steps): 17 s (245 k-points) and 41 s (512 k-points) on 16 vCPUs (AMD EPYC).", "Our DFT code, r²SCAN single point with band energies (8 atoms, 1,024 k-points, bands at 72 k-points, spin-polarised): 12 s on 16 vCPUs (AMD EPYC).", "Our DFT code, r²SCAN single point with density of states (8 atoms, 6×6×6 k-mesh, 12×12×12 k-mesh for the density of states, spin-polarised): 19 s on 4 vCPUs (AMD EPYC).", "Our DFT code, r²SCAN+SOC single point with density of states (8 atoms, 6×6×6 k-mesh, 12×12×12 k-mesh for the density of states): 1.9 min on 16 vCPUs (AMD EPYC).", "Together these used 95 vCPU-minutes."]}}